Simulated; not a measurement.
{"formula": "SrLa3Zn4", "space_group": "P4/mmm", "property": "Bader charges", "method": {"name": "r²SCAN, with Bader's analysis of the density", "program": "our DFT code", "known_error": "In our tests on over 100 crystals, our DFT code's and VASP's mean charges of an element differed by 0.01 e in the median, and by about 0.3 e at most, in perchlorates, where our DFT code's match a calculation with all the electrons."}, "notes": ["A Bader charge is not an oxidation state: in a salt it's usually smaller, and in an alloy it also counts how the atoms share the space.", "Our own script averages the atoms' charges, and gives any maximum of the density on a bond between two like atoms of a non-metal or metalloid to those atoms.", "Electrons between the atoms, as in an electride, count as an atom's unless the density has a maximum there."], "caution": "The crystal's structure or ground state is in some doubt; see the notes after the results.", "values": {"mean_charges_e": {"Sr": 1.23, "La": 1.14, "Zn": -1.16}, "mean_basin_volumes_Å3": {"Sr": 20.5, "La": 26.4, "Zn": 29.2}}, "structure": {"cell": {"a": 5.359, "c": 7.541}, "sites": [["Sr", "1a", 0, 0, 0], ["La", "1b", 0, 0, 0.5], ["La", "1c", 0.5, 0.5, 0], ["La", "1d", 0.5, 0.5, 0.5], ["Zn", "4i", 0, 0.5, 0.2581]], "relaxed_in": "r²SCAN", "starting_structure": "a calculated one from the Alexandria database"}, "ground_state": {"method": "r²SCAN", "program": "our DFT code", "energy_above_hull_meV_per_atom": 30, "magnetic_order": "ferromagnetic", "kind_of_order_is_decided_in_this_method": false}, "notes_on_the_results": {"notes": ["The remaining notes are on the crystal's structure and ground state.", "The magnetic order is undecided, since a rougher run with opposed spins, which are slight within the atomic spheres, ended near or below parallel spins and wasn't followed up. DFT often gives a metal weak moments that the real one lacks, so this one's may not be real."]}, "run_times": {"this_property": ["Our DFT code, r²SCAN single point with Bader charges (8 atoms, 392 k-points, spin-polarised): 69 s on 4 vCPUs (AMD EPYC)."]}}